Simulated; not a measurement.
{"property": "segregation of a dopant, solute or vacancy to a planar fault", "host": "Au", "host_structure": "fcc", "fault": "intrinsic stacking fault on (1 1 1)", "guest": "Bi on a site of Au", "series": ["Guests on sites of Au at the intrinsic stacking fault on (1 1 1) in fcc Au"], "definition": "A segregation energy is that of the cell with the guest at a site, less that with it at the reference, 13.1 Å from the fault's middle. A negative one means that the fault binds the guest.", "method": "r²SCAN in VASP 6.6.1, with plane waves and PAW, in a fixed periodic cell of 132 sites, in which the faults lie 26 Å apart and the guest 10.1 Å from its images. The learned potential PET-MAD, which knows no charge, relaxed 15 starts, with the guest or its neighbours pushed off each site. r²SCAN relaxed every atom, from each ideal site, with no shake to break a start's symmetry. It took the PAW files Au and Bi_d, and our own optimiser moved the atoms. Any Bader charges are critic2's, on VASP's grid, and any moments are within the PAW spheres. The plane waves had a cutoff of 350 eV, with Gaussian smearing of 0.2 eV, and energies are taken to zero width. It was relaxed on 4×4×1 k-points, and its energy is on 6×6×2. Each final structure was run with and without spin, on the coarser mesh, and the lower state kept. PBEsol and RPBE repeated the main sites as single points on r²SCAN's structures, at 350 and 350 eV. The structures were scaled by 0.989 for PBEsol and 1.017 for RPBE, which brings the pure host to that functional's own volume. There is no spin–orbit coupling, and no vibration or temperature. Neighbours are listed out to 3.56 Å, or to 1.22 times the nearest one's distance if that is more. The clean fault's and the perfect crystal's values are from smaller cells, with their own meshes and cutoffs.", "known_errors": "No segregation energy has been checked directly. The changes that they imply in an intrinsic fault's energy missed their check against four measured alloys of Cu and Ag, with 5 to 10% of solute: all fell, as measured, but the median error was 75% (8 mJ/m²), and the three of Cu fell too far. Wider or longer cells, or denser k-meshes, moved the energies of ten substitutional solutes in nonmagnetic elemental metals by 0.005 eV (5%) on average, and at most by 0.02. Larger cells weren't tried in compounds. A search with three times the starts and no symmetry changed one of 13 cases drawn at random, none of them an interstitial, by over 0.01 eV. That was Ni in TiN, by 0.06, which can leave its site in several directions. A metal's expansion is an estimate, corrected by the finer mesh's stress and a guessed stiffness, and can differ by 0.05 Å from its relaxed structure's. Any checks and tests that are quoted were made in another program, our DFT code, on like cells. On six nonmagnetic solutes in metals, the two programs' segregation energies differed on average by 0.005 eV (6%) in r²SCAN, and 0.006 (9%) in PBEsol and RPBE.", "segregation_energy_on_the_site_nearest_the_fault's_middle_eV": {"r2SCAN": -0.123, "PBEsol": -0.15, "RPBE": -0.101}, "agreement": "The methods agree on the sign. They span 0.049, or 39% of their mean size.", "sites": [{"height_ang": -1.2, "segregation_energy_eV": {"r2SCAN": -0.123, "PBEsol": -0.15, "RPBE": -0.101}, "r2SCAN": {"without_the_guest": {"stacking": "hexagonal", "neighbours_ang": "6 Au at 2.918, 3 Au at 2.926, 3 Au at 2.936"}, "neighbours_ang": "6 Au at 2.994, 3 Au at 3.018, 3 Au at 3.029", "move_off_the_site_ang": 0.02, "bader_charge_e": 0.8, "segregation_on_the_coarser_mesh_eV": -0.16}}, {"height_ang": -3.59, "segregation_energy_eV": {"r2SCAN": -0.053, "PBEsol": -0.067, "RPBE": -0.043}, "r2SCAN": {"without_the_guest": {"stacking": "cubic", "neighbours_ang": "9 Au at 2.918, 3 Au at 2.926"}, "neighbours_ang": "6 Au at 2.988, 3 Au at 3.013, 3 Au at 3.023", "move_off_the_site_ang": 0.01, "bader_charge_e": 0.8, "segregation_on_the_coarser_mesh_eV": -0.061}}, {"height_ang": -5.98, "segregation_energy_eV": {"r2SCAN": -0.012}, "r2SCAN": {"without_the_guest": {"stacking": "cubic", "neighbours_ang": "12 Au at 2.918"}, "neighbours_ang": "6 Au at 2.987, 6 Au at 3.015", "move_off_the_site_ang": 0.0, "bader_charge_e": 0.8, "segregation_on_the_coarser_mesh_eV": -0.021}}, {"height_ang": -10.74, "segregation_energy_eV": {"r2SCAN": 0.0}, "r2SCAN": {"without_the_guest": {"stacking": "cubic", "neighbours_ang": "12 Au at 2.918"}, "neighbours_ang": "6 Au at 2.987, 6 Au at 3.018", "move_off_the_site_ang": 0.0, "bader_charge_e": 0.8, "segregation_on_the_coarser_mesh_eV": -0.003}}, {"height_ang": -13.13, "role": "the reference", "stands_at_eV": 0.0, "r2SCAN": {"without_the_guest": {"stacking": "cubic", "neighbours_ang": "12 Au at 2.918"}, "neighbours_ang": "6 Au at 2.986, 6 Au at 3.015", "move_off_the_site_ang": 0.0, "bader_charge_e": 0.8}}], "change_in_the_fault's_energy_for_each_percent_of_those_sites_mJ_per_m2": {"about": "It's an estimate for dilute guests spread at random, with no segregation. One part sums the energies on the 6 atomic planes of Au nearest the fault, and is uncertain by about 0.7, from the reference alone. The other is from the fault's own stress, as each per cent changes the lattice by +0.216%, taken as alike along all axes.", "r2SCAN": -4.7, "its_parts": {"from_the_sites": -8.2, "from_the_lattice": 3.5}}, "relaxation_volume_at_the_reference_from_the_cell's_pressure_r2SCAN_ang3": 11.4, "clean_fault_r2SCAN": {"energy_mJ_per_m2": 30.9, "expansion_along_the_normal_ang": 0.04, "volume_for_each_site_ang3": 17.6}, "perfect_crystal_r2SCAN": {"space_group": "Fm-3m (225)", "unstrained_cell_to_which_the_indices_refer": {"a_ang": 4.127, "b_ang": 4.127, "c_ang": 4.127, "alpha": 90.0, "beta": 90.0, "gamma": 90.0}, "bulk_modulus_at_fixed_shape_and_sites_GPa": 155}, "structures_r2SCAN": {"about": "The atoms are those nearest the guest, in Å from it, with z along the fault's normal.", "cell_ang": [[8.754, -5.054, 0.0], [0.0, 10.108, 0.0], [0.0, 0.0, 26.255]], "at_a_height_of_-1.2_ang": ["Bi 0.000 0.000 0.000", "Au 1.511 2.584 -0.017", "Au 2.993 0.017 -0.017", "Au -1.482 -2.601 -0.017", "Au 1.482 -2.601 -0.017", "Au -2.993 0.017 -0.017", "Au -1.511 2.584 -0.017", "Au 1.499 0.865 2.472", "Au 0.000 -1.731 2.472", "Au -1.499 0.865 2.472", "Au 1.494 0.863 -2.489", "Au 0.000 -1.725 -2.489", "Au -1.494 0.863 -2.489", "Au -2.898 -1.673 2.397", "Au 2.898 -1.673 2.397", "Au 0.000 3.346 2.397", "Au -2.897 -1.673 -2.419", "Au 2.897 -1.673 -2.419", "Au 0.000 3.345 -2.419", "Au 0.000 0.000 4.816", "Au -4.361 -2.518 -0.020", "Au 0.000 5.036 -0.020", "Au 4.361 -2.518 -0.020", "Au 1.455 -4.237 2.413", "Au -2.942 3.378 2.413", "Au 1.454 -4.236 -2.439", "Au -2.941 3.377 -2.439", "Au -1.460 -0.843 -4.838", "Au 0.000 1.686 -4.838", "Au 1.460 -0.843 -4.838"], "at_the_reference": ["Bi 0.000 0.000 0.000", "Au 1.493 2.586 0.000", "Au 2.986 0.000 0.000", "Au -1.493 -2.586 0.000", "Au 1.493 -2.586 0.000", "Au -2.986 0.000 0.000", "Au -1.493 2.586 0.000", "Au 1.497 0.864 -2.471", "Au -1.497 -0.864 2.471", "Au 1.497 -0.864 2.471", "Au 0.000 -1.728 -2.471", "Au 0.000 1.728 2.471", "Au -1.497 0.864 -2.471", "Au 2.904 1.677 2.397", "Au -2.904 -1.677 -2.397", "Au 0.000 -3.354 2.397", "Au 2.904 -1.677 -2.397", "Au -2.904 1.677 2.397", "Au 0.000 3.354 -2.397", "Au -4.377 -2.527 0.000", "Au 0.000 5.054 0.000", "Au -4.377 2.527 0.000", "Au 2.937 -3.377 2.410", "Au 1.456 -4.232 -2.410", "Au -1.456 4.232 2.410", "Au -2.937 3.377 -2.410", "Au 1.461 0.844 4.814", "Au -1.461 -0.844 -4.814", "Au 0.000 -1.687 4.814", "Au 1.461 -0.844 -4.814"]}, "run_times": ["r²SCAN relaxation of the perfect crystal, in VASP (1 atoms): 424 s on 16 vCPUs (AMD EPYC).", "r²SCAN relaxation of a fault, with single points of it and of the perfect crystal, in VASP (11 atoms): 1,993 s on 32 vCPUs (AMD EPYC).", "a search of a guest's sites and forms on the learned potential PET-MAD (132 atoms): 41 s on 16 vCPUs (AMD EPYC).", "r²SCAN runs of the wide cell without a guest, in VASP, 2 runs (132 atoms): 3,868 to 7,513 s each on 32 vCPUs (AMD EPYC).", "r²SCAN relaxation and single point of a guest at one site, in VASP, 5 runs (132 atoms): 5,183 to 8,466 s each on 32 vCPUs (AMD EPYC, Intel Xeon).", "PBEsol search for the perfect crystal's volume, in VASP (1 atoms): 59 s on 16 vCPUs (Intel Xeon).", "PBEsol single points on r²SCAN's structures, in VASP, 3 runs (132 atoms): 3,236 to 4,409 s each on 32 vCPUs (AMD EPYC).", "RPBE search for the perfect crystal's volume, in VASP (1 atoms): 77 s on 16 vCPUs (Intel Xeon).", "RPBE single points on r²SCAN's structures, in VASP, 3 runs (132 atoms): 2,253 to 5,010 s each on 32 vCPUs (AMD EPYC, Intel Xeon)."]}